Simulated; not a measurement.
{"formula": "NbCo2P", "space_group": "Pnma", "property": "magnetic ground state among collinear orders", "method": {"name": "r²SCAN", "program": "dft", "known_error": "On metals of V to Ni other than oxides and halides in our tests, it told rightly whether a magnet has a net moment or is an antiferromagnet in 82 of 96, made strong magnets' net moments 14% too large on average, and gave moments to 13 of 22 that have no magnetic order. Its competing phases and elements may have used any of our builds. Put on one zero, their energies agreed within 0.13 meV per atom in nine of ten, but about one magnetic run in fifty ended in another state."}, "notes": ["The moments are spins alone, and a site's is that within a sphere whose radius is about 0.4 of its atom's shortest bond.", "A label such as Co1 counts that element's sites, in the structure's order.", "r²SCAN puts the magnetic metals Cr, Fe and Co too low in energy beside many of their compounds, so one that has been made can seem unstable, most of all where that element is among its competing phases.", "Plain r²SCAN's moments in the antiferromagnetic metals that we tested were about right where the measured ones are large, but 1 to 2 μB too high where those are about 2 μB or less. Plain r²SCAN also gives moments, small or large, to many metals that have no magnetic order."], "caution": "Some of these results are doubtful; see the notes after them.", "structure": {"cell": {"a": 13.061, "b": 6.27, "c": 4.731}, "sites": [["Nb", "4c", 0.1084, 0.25, 0.2492], ["Nb", "4c", 0.3599, 0.25, 0.5226], ["Co", "8d", 0.0352, 0.0498, 0.7523], ["Co", "8d", 0.2143, 0.5505, 0.5389], ["P", "4c", 0.1801, 0.25, 0.766], ["P", "4c", 0.4295, 0.25, 0.0153]], "relaxed_in": "r²SCAN", "starting_structure": "a calculated one from the Alexandria database"}, "values": {"magnetic_order": "antiferromagnetic", "kind_of_order_is_decided_in_this_method": true, "net_moment_μB_per_formula_unit": 0.0, "site_moments_μB": {"Co1": [0.81, -0.81, 0.56, -0.56], "Co2": [0.82, -0.82, 0.69, -0.69]}, "list_of_orders": [{"order": "the ground state's order (spins opposed in all of the Co2–Co2 pairs at 2.48 Å, none of the Co1–Co1 pairs at 2.59 Å, half of the Co1–Co2 pairs at 2.61 Å, all of the Co2–Co2 pairs at 5.62 Å and all of the Co1–Co1 pairs at 6.10 Å)", "energy_meV_per_magnetic_atom": -12.7}, {"order": "spins opposed in all of the Co2–Co2 pairs at 2.48 Å, none of the Co1–Co1 pairs at 2.59 Å, half of the Co1–Co2 pairs at 2.61 Å, none of the Co2–Co2 pairs at 5.62 Å and all of the Co1–Co1 pairs at 6.10 Å", "energy_meV_per_magnetic_atom": -12.2}, {"order": "spins opposed in all of the Co2–Co2 pairs at 2.48 Å, none of the Co1–Co1 pairs at 2.59 Å, half of the Co1–Co2 pairs at 2.61 Å, all of the Co2–Co2 pairs at 5.62 Å and none of the Co1–Co1 pairs at 6.10 Å", "energy_meV_per_magnetic_atom": -12.0}, {"order": "parallel spins (0.2 μB on only half of the Co)", "energy_meV_per_magnetic_atom": 0}]}, "ground_state": {"method": "r²SCAN", "program": "dft", "energy_above_hull_meV_per_atom": 99}, "notes_on_the_results": {"notes": ["By their coarse meshes of k-points, the list's energies can be several meV off.", "Spins are opposed in all of the Co2–Co2 pairs at 2.50 Å and in all of the Co1–Co1 pairs at 2.51 Å.", "This is the lowest state found from 37 collinear starts. The list's distances and energies, per Co, are from rougher runs with fewer k-points, on the structure relaxed from parallel spins. With the two compared states relaxed and with the full k-points, this state lies 14.8 meV per Co below parallel spins. The list leaves out further states, from −11.4 up."]}}